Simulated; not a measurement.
{"material": "amorphous Zr₄₁Ca₂₇Hf₂₃Cu₉", "family": "amorphous metals", "design": {"base": "Zr", "second": "Cu", "second_percent": 9, "third": "Ca", "third_percent": 27, "fourth": "Hf", "fourth_percent": 23}, "nominal_atomic_percent": {"Ca": 27.0, "Cu": 9.0, "Hf": 23.0, "Zr": 41.0}, "method": "The learned potential PET-MAD-S 1.6 cooled 6 melts of about 100 atoms (starting temperature 2400 to 2700 K) at 27 to 30 K/ps, with its pressure corrected to DFT's, to 45% of their starting temperature, and then to 300 K in a few ps. r²SCAN then relaxed each glass's atoms and volume at 0 K. So fast a quench leaves more disorder than a real glass has, and the composition may really crystallise or unmix. VASP then calculated the cells in r²SCAN at one k-point, without spin. A cell counts as relaxed if no force is over 0.15 eV/Å. For the moduli, our DFT code relaxed the atoms of each cell further, to a tolerance of 0.01 eV/Å, in r²SCAN at one k-point, at VASP's volume and with spin treated as in VASP. In the cells that gave moduli, atoms moved by up to 1.04 Å, so some of the moduli are of a slightly different structure from the other values'. Our DFT code then relaxed the atoms again under each of six strains, at ±1%. A cell gives no moduli if an atom then moves by over 0.15 Å. The cells that stay elastic may be stiffer than the others. A standard error from two or three cells can be far too small. One k-point is coarse for a metal, so a finer mesh could move the moduli either way. The moduli are Voigt's averages, an upper bound. Neighbours are counted within the mean of their solid-angle shells, and their means are over the atoms. The mean bond length averages each kind of bond's median. In the list of neighbours alone, the pairs of Ca with any metal are instead counted up to the first minimum in each pair's radial distribution function, pooled over our metallic glasses: 5.02 Å for Ca–Ca, 3.90 Å for Ca–Cu, 4.40 Å for Ca–Hf and 4.56 Å for Ca–Zr. Those minima are broad, and cutoffs that were 0.1 Å shorter would lower the count around Ca by 3%. The longest of those pairs needn't touch. The solid-angle shells leave out a large atom's furthest neighbours, so the mean coordination number is under this list's average of 12.7, and the mean bond length is shorter than it would be over this list's pairs. Counts up to those minima weren't in the check against measurements. The formation energy is from the elements' crystals and molecules, whose runs had their own cutoff and k-meshes, with no correction.", "check_against_measurements": {"summary": "Against measurements on amorphous metals, this method's mean error, and its root-mean-square error in a change, were: density 3% high and 9% (31 cases); Young's modulus 9% low and 17% (58 cases, and 2 with no value). Over amorphous materials of all sorts, they were 1% high and 2% for 50 bond lengths, and 1% high and 13% for 53 coordination numbers. No formation energy or thermal conductivity was compared. Magnetisations were compared almost only for alloys rich in Fe, Co and Ni. The spins start parallel, so a dilute alloy can keep a moment here and really be no ferromagnet, as Co₄₅Y₅₅ did, with 0.12 T. Moduli for which DFT relaxed the atoms under strain, as here, weren't compared with measurements. In those that were, a learned potential proposed how the atoms shift, which relaxes them less fully, and so gives stiffer values. So this record's method is probably further below measured moduli, on average, than that comparison shows.", "properties": {"density": {"bar": "missed, with an error in a change of 9%, against a bar of 5.5% and 80% for predicting no change", "least_change_taken_as_resolved": "10%"}, "Young's modulus": {"bar": "unchecked", "least_change_taken_as_resolved": "22%"}}}, "caution": "Some of these results are doubtful; see the notes after them.", "density_g_per_cm3": {"mean": 5.985, "standard_error": 0.029, "cells": 6}, "youngs_modulus_gpa": {"mean": 39.486, "standard_error": 1.438, "cells": 3}, "mean_coordination": {"mean": 11.883, "standard_error": 0.035, "cells": 6}, "mean_bond_length_angstrom": {"mean": 3.303, "standard_error": 0.007, "cells": 6}, "formation_energy_ev_per_atom": {"mean": 0.209, "standard_error": 0.005, "cells": 6}, "reuss_lower_bound_on_youngs_modulus_gpa": 34.077, "neighbours": {"Ca": {"Ca": {"number": 7.494, "median_distance_angstrom": 3.868}, "Cu": {"number": 1.136, "median_distance_angstrom": 3.091}, "Hf": {"number": 2.253, "median_distance_angstrom": 3.579}, "Zr": {"number": 3.685, "median_distance_angstrom": 3.617}}, "Cu": {"Ca": {"number": 3.407, "median_distance_angstrom": 3.091}, "Cu": {"number": 0.296, "median_distance_angstrom": 2.717}, "Hf": {"number": 2.185, "median_distance_angstrom": 2.764}, "Zr": {"number": 3.407, "median_distance_angstrom": 2.84}}, "Hf": {"Ca": {"number": 2.645, "median_distance_angstrom": 3.579}, "Cu": {"number": 0.855, "median_distance_angstrom": 2.764}, "Hf": {"number": 2.971, "median_distance_angstrom": 3.116}, "Zr": {"number": 5.688, "median_distance_angstrom": 3.149}}, "Zr": {"Ca": {"number": 2.427, "median_distance_angstrom": 3.617}, "Cu": {"number": 0.748, "median_distance_angstrom": 2.84}, "Hf": {"number": 3.191, "median_distance_angstrom": 3.149}, "Zr": {"number": 6.033, "median_distance_angstrom": 3.165}}}, "notes_on_the_results": {"known_limit": "A later test found that the cells of amorphous Zr₄₁Ca₂₇Hf₂₃Cu₉ have partly unmixed. On average, Ca is 48% of the atoms in a cell's richer half and 10% in the other, where a random mix would give about 34% and 20%. The means over the cells may therefore depend on their size, and needn't be a uniform film's. The mean bond length averages each kind of bond's median length, by their numbers. So it isn't a true mean, and can't show a tail of long bonds.", "remarks": ["Cell 1 gave no elastic constants. An atom moved by over 0.15 Å under a strain of 1%, which doesn't count as elastic.", "Cell 4 gave no elastic constants. An atom moved by over 0.15 Å under a strain of 1%, which doesn't count as elastic.", "Cell 6 gave no elastic constants. An atom moved by over 0.15 Å under a strain of 1%, which doesn't count as elastic."]}, "run_times": ["melt and quench on the learned potential PET-MAD-S 1.6, 2 runs (99 to 101 atoms): 9,369 to 9,738 s each on 4 vCPUs (AMD EPYC).", "tight r²SCAN relaxation in our DFT code, 6 runs (99 to 101 atoms): 113 to 335 s each on 16 vCPUs (AMD EPYC, Intel Xeon).", "r²SCAN relaxations in our DFT code at a strain of each sign, 23 runs (99 to 101 atoms): 136 to 693 s each on 16 vCPUs (AMD EPYC, Intel Xeon)."]}